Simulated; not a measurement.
{"formula": "SrGeTeO6", "space_group": "P-31c", "property": "band gap under pressure", "method": {"name": "r²SCAN, from cells of slightly less and more volume with the shape and atoms relaxed, at 0 K", "program": "dft", "known_error": "In our tests of r²SCAN on nine mostly stiff crystals without moments, the gap's dE/d ln V was on average 1.0 eV from the measured one and its dE/dP 7 meV per GPa, though a soft crystal's error per GPa can be many times that."}, "notes": ["The slopes leave out spin–orbit coupling, which can change them.", "The remaining notes are on the crystal's structure and ground state.", "The gap in r²SCAN is typically 20 to 30% too narrow, by our tests."], "values": {"gap_slope_with_pressure_meV_per_GPa": 52.4, "gap_slope_with_log_volume_eV": -5.37, "least_direct_gap_slope_with_log_volume_eV": -5.57, "hydrostatic_bulk_modulus_GPa": 102}, "structure": {"cell": {"a": 5.079, "c": 10.883}, "sites": [["Sr", "2b", 0, 0, 0], ["Ge", "2c", "1/3", "2/3", 0.25], ["Te", "2d", "2/3", "1/3", 0.25], ["O", "12i", 0.0041, 0.3823, 0.1511]], "relaxed_in": "r²SCAN", "starting_structure": "a calculated one from the Alexandria database"}, "ground_state": {"method": "r²SCAN", "program": "dft", "energy_above_hull_meV_per_atom": 0, "band_gap_eV": 4.01, "band_gap_with_spin_orbit_eV": 4.01, "magnetic_order": "none"}, "notes_on_the_results": {"notes": ["With 2% less and more volume (steps of 0.02 in ln V), and the shape and atoms relaxed, the pressure changes by +2.15 and −1.95 GPa, which is a bulk modulus of 102 GPa. Each 1% of volume changes a by 0.18% and c by 0.63%.", "The r²SCAN gap changes by +108 meV when squeezed and by −107 meV when stretched, so dE/d ln V is −5.37 eV and dE/dP is 52.4 meV per GPa.", "The least direct gap changes by +112 meV when squeezed and by −111 meV when stretched, so its dE/d ln V is −5.57 eV and its dE/dP is 54.4 meV per GPa."]}, "run_times": {"this_property": ["r²SCAN relaxation in a fixed cell, 5 runs (18 atoms, 256 k-points): from 15 s (2 steps) to 21 s (4 steps) on 16 vCPUs (Intel Xeon), summing to 87 s.", "r²SCAN single point with band energies, 3 runs (18 atoms, 48 k-points, bands at 30 k-points): 17 to 25 s each on 4 vCPUs (Intel Xeon), summing to 67 s.", "Together these used 28 vCPU-minutes."]}}